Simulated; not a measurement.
{"series": "added X (8.2 per nm², or 2 for each (1×1) cell of the unreconstructed face), on bare InP(110)", "what_changes": "the halogen X", "about": "These values are gathered from the members' own records, and the series may have further members that aren't given here. A pair of members is compared in the methods that have both. The methods disagree on it if two put it in opposite orders, each by more than any stated margin, and it's otherwise too close to tell if one is within that margin. Signs are counted likewise. A percentage is null where the mean size is within the margin. Agreement between methods doesn't show that they're right.", "quantities": [{"quantity": "the mean energy of 1/2 X₂(g) → X(surface), in eV", "methods_and_checks": ["r²SCAN+rVV10, on the lowest structures that a search on learned potentials and DFT's relaxations found. A mean or a change counts from the starting surface. RPBE, rev-vdW-DF2 and HSE06 are single points on the r²SCAN+rVV10 structures and lattice, and of those only rev-vdW-DF2 has dispersion. The cell keeps the untreated lattice, so a modified layer can be strained. Energies have no zero-point, thermal or spin–orbit terms, and none is a barrier. Against measurements, r²SCAN+rVV10 overbound atoms on metals by a mean 12% of their bonds (28% for halogens), where RPBE erred by 5%, and its shifts of levels were off by 38%. Both missed our marks. No binding energy was checked on a semiconductor."], "members": [{"member": "F", "note": "Back bonds broken in the cell: 10. Added atoms that lie beneath a neighbour: 4. Atoms other than H, N, O, S and halogens that lie over 1.2 Å from the starting places that they best match: 2 In (up to 7.6 Å; 2 lifted by over 1.5 Å, and at most 3.1) and 2 P (up to 3.1 Å). New bonds among the surface's own atoms: 4 P–P and 1 In–P.", "r²SCAN+rVV10": -3.52, "RPBE": -3.08, "rev-vdW-DF2": -3.31, "HSE06": -3.34}, {"member": "Cl", "note": "Back bonds broken in the cell: 8. Added atoms that lie beneath a neighbour: 2. Atoms other than H, N, O, S and halogens that lie over 1.2 Å from the starting places that they best match: 2 In (up to 7.4 Å; 1 lifted by over 1.5 Å, and at most 4.2) and 3 P (up to 6.2 Å). New bonds among the surface's own atoms: 5 P–P.", "r²SCAN+rVV10": -1.84, "RPBE": -1.42, "rev-vdW-DF2": -1.66, "HSE06": -1.61}, {"member": "Br", "note": "Back bonds broken in the cell: 14. Added atoms that lie beneath a neighbour: 2. Atoms other than H, N, O, S and halogens that lie over 1.2 Å from the starting places that they best match: 4 In (up to 6.1 Å; 2 lifted by over 1.5 Å, and at most 4.5) and 4 P (up to 6.9 Å; 1 lifted by over 1.5 Å, and at most 2.7). With so many moved, another matching of the atoms could give far fewer broken and new bonds. New bonds among the surface's own atoms: 6 P–P and 3 In–P.", "r²SCAN+rVV10": -1.62, "RPBE": -1.16, "rev-vdW-DF2": -1.45, "HSE06": -1.38}, {"member": "I", "note": "Back bonds broken in the cell: 14. Added atoms that lie beneath a neighbour: 2. Atoms other than H, N, O, S and halogens that lie over 1.2 Å from the starting places that they best match: 2 In (up to 7.6 Å; 2 lifted by over 1.5 Å, and at most 4.4) and 4 P (up to 7.0 Å; 4 lifted by over 1.5 Å, and at most 4.3). New bonds among the surface's own atoms: 3 In–P and 5 P–P.", "r²SCAN+rVV10": -1.24, "RPBE": -0.78, "rev-vdW-DF2": -1.12, "HSE06": -0.99}], "agreement": {"margin": 0.03, "all methods": {"on_each_member's_sign": {"agree": 4, "disagree": 0}, "on_each_pair's_order": {"agree": 6, "disagree": 0}}, "RPBE against r²SCAN+rVV10": {"on_each_member's_sign": {"agree": 4, "disagree": 0}, "on_each_pair's_order": {"agree": 6, "disagree": 0}, "mean_difference": 0.445, "mean_absolute_difference_as_percent_of_the_mean_size": 21.7, "mean_absolute_difference_in_changes_between_members_as_percent_of_their_mean_size": 2.0}, "rev-vdW-DF2 against r²SCAN+rVV10": {"on_each_member's_sign": {"agree": 4, "disagree": 0}, "on_each_pair's_order": {"agree": 6, "disagree": 0}, "mean_difference": 0.17, "mean_absolute_difference_as_percent_of_the_mean_size": 8.3, "mean_absolute_difference_in_changes_between_members_as_percent_of_their_mean_size": 4.0}, "HSE06 against r²SCAN+rVV10": {"on_each_member's_sign": {"agree": 4, "disagree": 0}, "on_each_pair's_order": {"agree": 6, "disagree": 0}, "mean_difference": 0.225, "mean_absolute_difference_as_percent_of_the_mean_size": 10.9, "mean_absolute_difference_in_changes_between_members_as_percent_of_their_mean_size": 3.1}}}, {"quantity": "the rise of the vacuum level over the slab's inside, in eV", "methods_and_checks": ["r²SCAN+rVV10, on the lowest structures that a search on learned potentials and DFT's relaxations found. A mean or a change counts from the starting surface. RPBE, rev-vdW-DF2 and HSE06 are single points on the r²SCAN+rVV10 structures and lattice, and of those only rev-vdW-DF2 has dispersion. The cell keeps the untreated lattice, so a modified layer can be strained. Energies have no zero-point, thermal or spin–orbit terms, and none is a barrier. Against measurements, r²SCAN+rVV10 overbound atoms on metals by a mean 12% of their bonds (28% for halogens), where RPBE erred by 5%, and its shifts of levels were off by 38%. Both missed our marks. No binding energy was checked on a semiconductor. A rebuilt layer's shift of levels depends on the structure that its search ended in, which all the methods share. In 76 such layers a second search moved it by a mean 22% (0.24 eV) in r²SCAN+rVV10, and by up to 2 eV, with a change of sign. It moved 78 plain overlayers' shifts by a mean 4%, and seven of those by 0.05 to 0.5 eV."], "members": [{"member": "F", "r²SCAN+rVV10": 1.11, "RPBE": 1.06, "rev-vdW-DF2": 1.08, "HSE06": 1.18}, {"member": "Cl", "r²SCAN+rVV10": 1.75, "RPBE": 1.75, "rev-vdW-DF2": 1.7, "HSE06": 1.86}, {"member": "Br", "r²SCAN+rVV10": 1.74, "RPBE": 1.7, "rev-vdW-DF2": 1.64, "HSE06": 1.84}, {"member": "I", "r²SCAN+rVV10": 0.72, "RPBE": 0.74, "rev-vdW-DF2": 0.69, "HSE06": 0.8}], "agreement": {"margin": 0.03, "all methods": {"on_each_member's_sign": {"agree": 4, "disagree": 0}, "on_each_pair's_order": {"agree": 5, "disagree": 0, "too_close_to_tell": 1}}, "RPBE against r²SCAN+rVV10": {"on_each_member's_sign": {"agree": 4, "disagree": 0}, "on_each_pair's_order": {"agree": 5, "disagree": 0, "too_close_to_tell": 1}, "mean_difference": -0.0175, "mean_absolute_difference_as_percent_of_the_mean_size": 2.1, "mean_absolute_difference_in_changes_between_members_as_percent_of_their_mean_size": 6.7}, "rev-vdW-DF2 against r²SCAN+rVV10": {"on_each_member's_sign": {"agree": 4, "disagree": 0}, "on_each_pair's_order": {"agree": 5, "disagree": 0, "too_close_to_tell": 1}, "mean_difference": -0.0525, "mean_absolute_difference_as_percent_of_the_mean_size": 3.9, "mean_absolute_difference_in_changes_between_members_as_percent_of_their_mean_size": 6.2}, "HSE06 against r²SCAN+rVV10": {"on_each_member's_sign": {"agree": 4, "disagree": 0}, "on_each_pair's_order": {"agree": 5, "disagree": 0, "too_close_to_tell": 1}, "mean_difference": 0.09, "mean_absolute_difference_as_percent_of_the_mean_size": 6.8, "mean_absolute_difference_in_changes_between_members_as_percent_of_their_mean_size": 3.8}}}, {"quantity": "the energy to take off InX(g), in eV", "methods_and_checks": ["r²SCAN+rVV10. Each value is one local removal from the lowest structure that a search found, with ligands from within 5 Å. What stays behind was only relaxed, so a value is an upper bound, and can jump by several eV between members with the atom that was within reach and how well its hole heals. All the methods share those structures, so their agreement doesn't make such a jump a trend in etching. None has been checked against a measurement. RPBE, rev-vdW-DF2 and HSE06 are single points on the r²SCAN+rVV10 structures and lattice, and of those only rev-vdW-DF2 has dispersion. The cell keeps the untreated lattice, so a modified layer can be strained. Energies have no zero-point, thermal or spin–orbit terms, and none is a barrier."], "members": [{"member": "F", "note": "Bonds cut: 2 In–F. It had 1 of its 1 ligand already.", "r²SCAN+rVV10": 2.46, "RPBE": 1.53, "rev-vdW-DF2": 2.07, "HSE06": 2.06}, {"member": "I", "note": "Bonds cut: 2 In–P, 2 In–I and 1 P–I. It had 1 of its 1 ligand, but by the net change it left 1 of those behind, and took 1 from other atoms.", "r²SCAN+rVV10": 2.22, "RPBE": 1.17, "rev-vdW-DF2": 1.62, "HSE06": 1.8}], "agreement": {"margin": 0.03, "all methods": {"on_each_member's_sign": {"agree": 2, "disagree": 0}, "on_each_pair's_order": {"agree": 1, "disagree": 0}}, "RPBE against r²SCAN+rVV10": {"on_each_member's_sign": {"agree": 2, "disagree": 0}, "on_each_pair's_order": {"agree": 1, "disagree": 0}, "mean_difference": -0.99, "mean_absolute_difference_as_percent_of_the_mean_size": 42.3, "mean_absolute_difference_in_changes_between_members_as_percent_of_their_mean_size": 50.0}, "rev-vdW-DF2 against r²SCAN+rVV10": {"on_each_member's_sign": {"agree": 2, "disagree": 0}, "on_each_pair's_order": {"agree": 1, "disagree": 0}, "mean_difference": -0.495, "mean_absolute_difference_as_percent_of_the_mean_size": 21.2, "mean_absolute_difference_in_changes_between_members_as_percent_of_their_mean_size": 87.5}, "HSE06 against r²SCAN+rVV10": {"on_each_member's_sign": {"agree": 2, "disagree": 0}, "on_each_pair's_order": {"agree": 1, "disagree": 0}, "mean_difference": -0.41, "mean_absolute_difference_as_percent_of_the_mean_size": 17.5, "mean_absolute_difference_in_changes_between_members_as_percent_of_their_mean_size": 8.3}}}, {"quantity": "the energy to take off InX₃(g), in eV", "methods_and_checks": ["r²SCAN+rVV10. Each value is one local removal from the lowest structure that a search found, with ligands from within 5 Å. What stays behind was only relaxed, so a value is an upper bound, and can jump by several eV between members with the atom that was within reach and how well its hole heals. All the methods share those structures, so their agreement doesn't make such a jump a trend in etching. None has been checked against a measurement. RPBE, rev-vdW-DF2 and HSE06 are single points on the r²SCAN+rVV10 structures and lattice, and of those only rev-vdW-DF2 has dispersion. The cell keeps the untreated lattice, so a modified layer can be strained. Energies have no zero-point, thermal or spin–orbit terms, and none is a barrier."], "members": [{"member": "F", "note": "Bonds cut: 1 In–P and 3 In–F. It had 3 of its 3 ligands already.", "r²SCAN+rVV10": 3.92, "RPBE": 2.41, "rev-vdW-DF2": 3.24, "HSE06": 3.28}, {"member": "Cl", "note": "Bonds cut: 2 In–Cl. It had 3 of its 3 ligands already.", "r²SCAN+rVV10": 1.21, "RPBE": 0.21, "rev-vdW-DF2": 1.04, "HSE06": 0.59}, {"member": "Br", "note": "Bonds cut: 1 In–P and 1 In–Br. It had 3 of its 3 ligands already. With the rest in its lowest known form it would be 1.21 eV in r²SCAN+rVV10.", "r²SCAN+rVV10": 1.87, "RPBE": 0.71, "rev-vdW-DF2": 1.65, "HSE06": 1.24}, {"member": "I", "note": "Bonds cut: 1 In–I. It had 3 of its 3 ligands already. With the rest in its lowest known form it would be 0.94 eV in r²SCAN+rVV10.", "r²SCAN+rVV10": 1.09, "RPBE": -0.21, "rev-vdW-DF2": 0.96, "HSE06": 0.29}], "agreement": {"margin": 0.03, "all methods": {"on_each_member's_sign": {"agree": 3, "disagree": 1}, "on_each_pair's_order": {"agree": 6, "disagree": 0}}, "RPBE against r²SCAN+rVV10": {"on_each_member's_sign": {"agree": 3, "disagree": 1}, "on_each_pair's_order": {"agree": 6, "disagree": 0}, "mean_difference": -1.24, "mean_absolute_difference_as_percent_of_the_mean_size": 61.4, "mean_absolute_difference_in_changes_between_members_as_percent_of_their_mean_size": 18.3}, "rev-vdW-DF2 against r²SCAN+rVV10": {"on_each_member's_sign": {"agree": 4, "disagree": 0}, "on_each_pair's_order": {"agree": 6, "disagree": 0}, "mean_difference": -0.3, "mean_absolute_difference_as_percent_of_the_mean_size": 14.8, "mean_absolute_difference_in_changes_between_members_as_percent_of_their_mean_size": 18.6}, "HSE06 against r²SCAN+rVV10": {"on_each_member's_sign": {"agree": 4, "disagree": 0}, "on_each_pair's_order": {"agree": 6, "disagree": 0}, "mean_difference": -0.673, "mean_absolute_difference_as_percent_of_the_mean_size": 33.3, "mean_absolute_difference_in_changes_between_members_as_percent_of_their_mean_size": 6.0}}}, {"quantity": "the energy to take off PX₃(g), in eV", "methods_and_checks": ["r²SCAN+rVV10. Each value is one local removal from the lowest structure that a search found, with ligands from within 5 Å. What stays behind was only relaxed, so a value is an upper bound, and can jump by several eV between members with the atom that was within reach and how well its hole heals. All the methods share those structures, so their agreement doesn't make such a jump a trend in etching. None has been checked against a measurement. RPBE, rev-vdW-DF2 and HSE06 are single points on the r²SCAN+rVV10 structures and lattice, and of those only rev-vdW-DF2 has dispersion. The cell keeps the untreated lattice, so a modified layer can be strained. Energies have no zero-point, thermal or spin–orbit terms, and none is a barrier."], "members": [{"member": "F", "note": "Bonds cut: 2 In–P, 1 P–P and 3 P–F. It had none of its 3 ligands, and took 3 from other atoms.", "r²SCAN+rVV10": 1.6, "RPBE": 0.16, "rev-vdW-DF2": 1.02, "HSE06": 1.03}, {"member": "Cl", "note": "Bonds cut: 1 In–P, 2 P–P, 2 In–Cl and 1 P–Cl. It had none of its 3 ligands, and took 3 from other atoms.", "r²SCAN+rVV10": 2.37, "RPBE": 0.7, "rev-vdW-DF2": 1.66, "HSE06": 1.68}, {"member": "Br", "note": "Bonds cut: 2 In–P, 1 P–P and 4 In–Br. It had none of its 3 ligands, and took 3 from other atoms.", "r²SCAN+rVV10": 2.87, "RPBE": 1.4, "rev-vdW-DF2": 1.95, "HSE06": 2.31}, {"member": "I", "note": "Bonds cut: 2 P–P and 2 In–I. It had 1 of its 3 ligands, and took 2 from other atoms. With the rest in its lowest known form it would be 3.15 eV in r²SCAN+rVV10.", "r²SCAN+rVV10": 4.08, "RPBE": 2.15, "rev-vdW-DF2": 3.34, "HSE06": 3.31}], "agreement": {"margin": 0.03, "all methods": {"on_each_member's_sign": {"agree": 4, "disagree": 0}, "on_each_pair's_order": {"agree": 6, "disagree": 0}}, "RPBE against r²SCAN+rVV10": {"on_each_member's_sign": {"agree": 4, "disagree": 0}, "on_each_pair's_order": {"agree": 6, "disagree": 0}, "mean_difference": -1.63, "mean_absolute_difference_as_percent_of_the_mean_size": 59.6, "mean_absolute_difference_in_changes_between_members_as_percent_of_their_mean_size": 21.0}, "rev-vdW-DF2 against r²SCAN+rVV10": {"on_each_member's_sign": {"agree": 4, "disagree": 0}, "on_each_pair's_order": {"agree": 6, "disagree": 0}, "mean_difference": -0.738, "mean_absolute_difference_as_percent_of_the_mean_size": 27.0, "mean_absolute_difference_in_changes_between_members_as_percent_of_their_mean_size": 13.2}, "HSE06 against r²SCAN+rVV10": {"on_each_member's_sign": {"agree": 4, "disagree": 0}, "on_each_pair's_order": {"agree": 6, "disagree": 0}, "mean_difference": -0.648, "mean_absolute_difference_as_percent_of_the_mean_size": 23.7, "mean_absolute_difference_in_changes_between_members_as_percent_of_their_mean_size": 9.4}}}, {"quantity": "the energy to take off InX₂(g), in eV", "methods_and_checks": ["r²SCAN+rVV10. Each value is one local removal from the lowest structure that a search found, with ligands from within 5 Å. What stays behind was only relaxed, so a value is an upper bound, and can jump by several eV between members with the atom that was within reach and how well its hole heals. All the methods share those structures, so their agreement doesn't make such a jump a trend in etching. None has been checked against a measurement. RPBE, rev-vdW-DF2 and HSE06 are single points on the r²SCAN+rVV10 structures and lattice, and of those only rev-vdW-DF2 has dispersion. The cell keeps the untreated lattice, so a modified layer can be strained. Energies have no zero-point, thermal or spin–orbit terms, and none is a barrier."], "members": [{"member": "Cl", "note": "Bonds cut: 2 In–Cl. It had 2 of its 2 ligands already. With the rest in its lowest known form it would be 2.96 eV in r²SCAN+rVV10.", "r²SCAN+rVV10": 3.29, "RPBE": 2.37, "rev-vdW-DF2": 2.85, "HSE06": 3.1}, {"member": "Br", "note": "Bonds cut: 1 In–P and 1 In–Br. It had 2 of its 2 ligands already. For this product no atom was tried with its neighbours' ligands, which could cost less.", "r²SCAN+rVV10": 2.87, "RPBE": 1.5, "rev-vdW-DF2": 2.33, "HSE06": 2.34}], "agreement": {"margin": 0.03, "all methods": {"on_each_member's_sign": {"agree": 2, "disagree": 0}, "on_each_pair's_order": {"agree": 1, "disagree": 0}}, "RPBE against r²SCAN+rVV10": {"on_each_member's_sign": {"agree": 2, "disagree": 0}, "on_each_pair's_order": {"agree": 1, "disagree": 0}, "mean_difference": -1.15, "mean_absolute_difference_as_percent_of_the_mean_size": 37.2, "mean_absolute_difference_in_changes_between_members_as_percent_of_their_mean_size": 107.1}, "rev-vdW-DF2 against r²SCAN+rVV10": {"on_each_member's_sign": {"agree": 2, "disagree": 0}, "on_each_pair's_order": {"agree": 1, "disagree": 0}, "mean_difference": -0.49, "mean_absolute_difference_as_percent_of_the_mean_size": 15.9, "mean_absolute_difference_in_changes_between_members_as_percent_of_their_mean_size": 23.8}, "HSE06 against r²SCAN+rVV10": {"on_each_member's_sign": {"agree": 2, "disagree": 0}, "on_each_pair's_order": {"agree": 1, "disagree": 0}, "mean_difference": -0.36, "mean_absolute_difference_as_percent_of_the_mean_size": 11.7, "mean_absolute_difference_in_changes_between_members_as_percent_of_their_mean_size": 81.0}}}]}